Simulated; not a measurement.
{"formula": "CuTiF6", "space_group": "P-1", "property": "a calculation that gave no result", "of": {"calculation": "magnetocrystalline anisotropy", "settings": {"functional": "r2SCAN", "self-consistent": false}}, "method": {"name": "magnetocrystalline anisotropy, for the crystal as relaxed in r²SCAN+U (U = 3 eV on Cu and 1.4 eV on Ti)", "program": "dft"}, "notes": ["The remaining notes are on the crystal's structure and ground state.", "In our tests on five chlorides and bromides, the gap in r²SCAN with a U was up to 1.5 eV too narrow. We have tested no fluoride, whose gap may be several eV too narrow.", "r²SCAN+U can choose the wrong magnetic order, or give one to a crystal that really has none.", "With a U, an order of the d orbitals can distort a crystal far more than it really does."], "structure": {"cell": {"a": 5.038, "b": 5.095, "c": 5.32, "alpha": 91.82, "beta": 116.54, "gamma": 119.06}, "sites": [["Cu", "1a", 0, 0, 0], ["Ti", "1g", 0, 0.5, 0.5], ["F", "2i", 0.1103, 0.8608, 0.7486], ["F", "2i", 0.1202, 0.7372, 0.2644], ["F", "2i", 0.4716, 0.6214, 0.7373]], "relaxed_in": "r²SCAN+U (U = 3 eV on Cu and 1.4 eV on Ti)", "starting_structure": "a calculated one from the Open Quantum Materials Database"}, "ground_state": {"method": "r²SCAN+U", "program": "dft", "energy_above_hull_meV_per_atom": 0, "magnetic_order": "antiferromagnetic"}, "notes_on_the_results": {"notes": ["The anisotropy is not settled, since second variation couldn't be solved, and self-consistent runs alone aren't made for an order of so low a symmetry. The finest k-mesh has 60 points, with a smearing of 0.05 eV.", "The remaining notes are on the crystal's structure and ground state.", "The crystal's relaxation began in space group R-3 with 8 atoms in the primitive cell, and didn't keep that symmetry."]}, "run_times": {"this_calculation": ["r²SCAN single point with force-theorem magnetic anisotropy, stopped by an error (16 atoms, 60 k-points, spin-polarised): 32 s on 16 vCPUs (Intel Xeon).", "r²SCAN single point (16 atoms, 60 k-points, spin-polarised): 13 s on 16 vCPUs (AMD EPYC).", "pymatgen, Ewald sums of magnetic dipoles: 1 s on 4 vCPUs (AMD EPYC).", "Together these used 12 vCPU-minutes."]}}